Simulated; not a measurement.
{"formula": "Ta2RuPt", "space_group": "C2/m", "property": "Bader charges", "method": {"name": "r²SCAN, with Bader's analysis of the density", "program": "our DFT code", "known_error": "In our tests on over 100 crystals, our DFT code's and VASP's mean charges of an element differed by 0.01 e in the median, and by about 0.3 e at most, in perchlorates, where our DFT code's match a calculation with all the electrons."}, "notes": ["A Bader charge is not an oxidation state: in a salt it's usually smaller, and in an alloy it also counts how the atoms share the space.", "Our own script averages the atoms' charges, and gives any maximum of the density on a bond between two like atoms of a non-metal or metalloid to those atoms.", "Electrons between the atoms, as in an electride, count as an atom's unless the density has a maximum there.", "The values leave out spin–orbit coupling."], "values": {"mean_charges_e": {"Ta": 1.24, "Ru": -0.97, "Pt": -1.51}, "mean_basin_volumes_Å3": {"Ta": 13.4, "Ru": 17.6, "Pt": 19.8}}, "structure": {"cell": {"a": 9.311, "b": 5.705, "c": 4.843, "beta": 92.44}, "sites": [["Ta", "8j", 0.1281, 0.248, 0.2972], ["Ru", "4i", 0.1181, 0, 0.7829], ["Pt", "4i", 0.375, 0, 0.1801]], "relaxed_in": "r²SCAN", "starting_structure": "a calculated one from the Alexandria database"}, "ground_state": {"method": "r²SCAN", "program": "our DFT code", "energy_above_hull_meV_per_atom": 71, "magnetic_order": "none"}, "run_times": {"this_property": ["Our DFT code, r²SCAN single point with Bader charges (8 atoms, 672 k-points): 15 s on 16 vCPUs (Intel Xeon)."]}}